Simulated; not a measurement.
{"formula": "Li2AgSn", "space_group": "F-43m", "property": "optical response and colour of a metal", "method": {"name": "r²SCAN", "program": "dft", "known_error": "In our tests on 21 metals, its reflectance near 633 nm missed the measured one by 4 percentage points in the median, but by 19 to 28 in copper, TiN and AuAl₂, and in an earlier test by 38 in VN."}, "notes": ["The spectrum is that of independent particles, without local fields or spin–orbit coupling. The free electrons' damping isn't calculated, but taken as 0.1 eV. The transitions between bands are smeared by 0.1 eV, and their lifetimes, which would smooth peaks and dips, are left out.", "A reflectance is a flat surface's at normal incidence, and the colour is that of its mirror reflection in daylight. They and ε are means over polarisations. The film is free-standing and has that mean ε, and the sunlight is AM1.5G. The sphere is far smaller than the wavelength, and a value for a range is a mean over photon energy. The dip is the lowest clear local minimum from 390 to 750 nm, and its place is only rough.", "r²SCAN puts the filled d bands of Ag too high, so any transitions from them begin too low, in a true metal by some tenths of an eV.", "The lowest plasmon is taken as the first energy at which ε₁ rises through zero with an ε₂ under 2, or under 5 if that zero is sharp. The strongest peak of energy loss can lie far higher."], "values": {"unscreened_plasma_energy_of_free_electrons_eV": 6.59, "lowest_plasmon_eV": 2.24, "interband_onset_eV": null, "width_of_clear_window_above_plasmon_eV": 0.43, "reflectance_percent": {"450 nm": 28, "550 nm": 11, "633 nm": 80, "650 nm": 83}, "permittivity_at_633_nm": {"ε1": -4.2, "ε2": 1.3}, "dip_in_reflectance": {"wavelength_nm": 530, "reflectance_percent": 3}, "interband_ε2": {"0.5 eV": 31, "0.75 eV": 11, "1 eV": 3.9, "1.25 eV": 2.0, "1.5 eV": 1.3, "2 eV": 0.67, "3 eV": 9.5, "5 eV": 5.9}, "plasmonic_quality_−ε1/ε2_at_633_nm": 3.3, "colour_CIELAB": {"L*": 64, "a*": 58, "b*": 11, "C*": 59}, "sunlight_absorbed_by_an_opaque_piece_percent": 30, "daylight_through_a_10_nm_film_percent": 88, "absorption_of_a_small_sphere_in_water_um2_per_um3": {"400 to 700 nm": 29, "700 to 1350 nm": 3.2}, "mean_interband_ε2_from_800_to_2500_nm": 7.9}, "structure": {"cell": {"a": 6.543}, "sites": [["Li", "4a", 0, 0, 0], ["Li", "4c", 0.25, 0.25, 0.25], ["Ag", "4b", 0.5, 0.5, 0.5], ["Sn", "4d", 0.75, 0.75, 0.75]], "relaxed_in": "r²SCAN", "starting_structure": "a measured one from the Crystallography Open Database"}, "ground_state": {"method": "r²SCAN", "program": "dft", "energy_above_hull_meV_per_atom": 0, "magnetic_order": "none"}, "notes_on_the_results": {"notes": ["With the transitions between bands, the lowest plasmon lies at 2.24 eV, where the mean ε₁ rises through zero and ε₂, with the free electrons' part, is 0.89.", "Up to 8 eV, the mean ε₂ of the transitions between bands has a local peak of 17 at 3.8 eV. It is already over 1 at 0.3 eV, the lowest energy that is looked at, so no onset is given. But it falls under 1 higher up. Counting only energies below 5 eV, it stays there longest from 1.68 eV, and that stretch ends at 2.67 eV. It stays under 1 from the plasmon up to 2.67 eV, which is a clear window of 0.43 eV.", "Between 0.5 and 5 eV, a small sphere of it in water absorbs with its most prominent peak at 2.01 eV, where its cross-section for each volume is 178 μm² per μm³ and ε is −3.4 + 1.2i. The sphere's plasmon needs ε₁ near −3.5 and a small ε₂."]}, "run_times": {"this_property": ["r²SCAN single point with independent-particle optics (4 atoms, 1,024 k-points, 22 empty bands): 30 s on 4 vCPUs (AMD EPYC)."]}}